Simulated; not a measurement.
{"formula": "CeIrSi", "space_group": "P2_13", "property": "plasma frequency and Fermi velocity", "method": {"name": "r²SCAN", "program": "The DFT code and BoltzTraP2 26.3.1", "known_error": "In our tests on 28 metals, its plasma frequencies missed the measured ones by 13% in the median and were mostly too high, most of all in the magnets Fe and FeSn, at 1.7 and 2.6 times the measured."}, "notes": ["BoltzTraP2 interpolated the bands from 335 irreducible k-points. The sums over the Fermi surface are at 300 K, without spin–orbit coupling, averaged over magnetic domains. The plasma frequency is Drude's, unscreened. All electrons are taken to have one mean free path λ, which isn't calculated. Correlations that make electrons heavier are left out.", "These are the figures of the magnetic order that is given, and can change much with that order.", "Where Ce's 4f states lie at the Fermi level, their correlation can make the real velocity and plasma frequency far lower.", "The remaining notes are on the crystal's structure and ground state.", "r²SCAN leaves the 4f electron of trivalent Ce at the Fermi level, which can make an insulator a metal. A partly filled 4f shell has several states in r²SCAN, and a calculation can end in one that is up to 0.1 eV per atom above the lowest.", "r²SCAN can give a metal moments that are too large, or that the real one lacks, and can choose the wrong order."], "caution": "The crystal's structure or ground state is in some doubt; see the notes after the results.", "values": {"plasma_frequency_eV": 1.75, "rms_fermi_velocity_1e5_m_per_s": 2.19, "resistivity_times_mean_free_path_1e-16_ohm_m2": 40.1}, "structure": {"cell": {"a": 6.344}, "sites": [["Ce", "4a", 0.1179, 0.1179, 0.1179], ["Ir", "4a", 0.8182, 0.8182, 0.8182], ["Si", "4a", 0.4103, 0.4103, 0.4103]], "relaxed_in": "r²SCAN", "starting_structure": "a measured one from the Crystallography Open Database"}, "ground_state": {"method": "r²SCAN", "program": "dft", "energy_above_hull_meV_per_atom": 0, "magnetic_order": "antiferromagnetic", "kind_of_order_is_decided_in_this_method": false}, "notes_on_the_results": {"notes": ["On their own k-mesh, these sums have 0.52 states per eV and atom at the Fermi level.", "The remaining notes are on the crystal's structure and ground state.", "The magnetic order is undecided, since the lowest states are too close to rank with confidence."]}, "run_times": {"this_property": ["r²SCAN single point with band energies, 5 runs (24 atoms, 216 k-points, spin-polarised): from 33 min (bands at 48 k-points) to 48 min (bands at 335 k-points) on 16 vCPUs (AMD EPYC), summing to 3.2 h.", "BoltzTraP2, band interpolation and Boltzmann transport, 3 runs (24 atoms): from 5 s (28 bands, 48 irreducible k-points) to 8 s (32 bands, 136 irreducible k-points) on 4 vCPUs (AMD EPYC), summing to 18 s.", "Together these used 52 vCPU-hours."]}}